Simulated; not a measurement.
{"formula": "YbCo4P12", "space_group": "Im-3", "property": "magnetic ground state among collinear orders", "method": {"name": "r²SCAN", "program": "dft", "known_error": "On metals of V to Ni other than oxides and halides in our tests, it told rightly whether a magnet has a net moment or is an antiferromagnet in 82 of 96, made strong magnets' net moments 14% too large on average, and gave moments to 13 of 22 that have no magnetic order."}, "notes": ["The moments are spins alone, and a site's is that within a sphere whose radius is about 0.4 of its atom's shortest bond.", "The polarisation is averaged over about 0.1 eV.", "Moments that are too large can reverse the polarisation's sign, as they do in iron.", "The values leave out spin–orbit coupling.", "r²SCAN binds trivalent Yb too weakly, by about 0.6 eV for each Yb atom beyond its usual error, and divalent YbCl₂ by 0.4, in our tests against measurement. It also puts Yb's filled 4f levels too high, which narrows the gap of a compound of divalent Yb or closes it. r²SCAN puts the magnetic metals Cr, Fe and Co too low in energy beside many of their compounds, so one that has been made can seem unstable, most of all where that element is among its competing phases.", "In our tests r²SCAN made most magnetic metals' net moments too large, a few by over half. A weak moment can be several times too large, and even a large one may not be real."], "caution": "Some of these results are doubtful; see the notes after them.", "structure": {"cell": {"a": 7.757}, "sites": [["Yb", "2a", 0, 0, 0], ["Co", "8c", 0.25, 0.25, 0.25], ["P", "24g", 0, 0.1474, 0.3526]], "relaxed_in": "r²SCAN", "starting_structure": "a calculated one from the Materials Project"}, "values": {"magnetic_order": "ferromagnetic", "kind_of_order_is_decided_in_this_method": false, "net_moment_μB_per_formula_unit": 0.91, "magnetisation_T": 0.045, "site_moments_μB": {"Co": 0.18}, "spin_polarisation_at_fermi_level_percent": 18, "list_of_orders": [{"order": "parallel spins", "energy_meV_per_magnetic_atom": 0}, {"order": "no moments", "energy_meV_per_magnetic_atom": 4.8}]}, "ground_state": {"method": "r²SCAN", "program": "dft", "energy_above_hull_meV_per_atom": 69}, "notes_on_the_results": {"notes": ["By their coarse meshes of k-points, the list's energies can be several meV off.", "The magnetic order is undecided, since the lowest states are too close to rank with confidence. One of them has no moments, and the values are for another. DFT often gives a metal weak moments that the real one lacks, so this one's may not be real.", "This is the lowest state found from six collinear starts. The list's distances and energies, per Co, are from rougher runs with fewer k-points, on the structure relaxed from parallel spins. With the full k-points, and relaxed only where that promised a gain, the best other state lies 1.7 meV per Co higher.", "Its states at the Fermi level have no value with spin–orbit coupling, since the ground state and the further runs with it and without it don't all have the same net moment, which may or may not be the coupling's doing."]}}